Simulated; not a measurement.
{"formula": "OsGa3", "space_group": "P4_2/mnm", "property": "relaxed structure and formation energy", "method": {"name": "r²SCAN", "program": "our DFT code", "known_error": "On alloys and other crystals with few anions or none in our tests, it missed measured formation enthalpies by 0.05 eV per atom and volumes by 1.5% on average. Its competing phases and elements may have used one too. Put on one zero, their energies agreed within 0.13 meV per atom in nine of ten, but about one magnetic run in fifty ended in another state."}, "notes": ["A learned potential took the relaxation's first steps, and DFT finished it. No distortion of lower symmetry was looked for, except any that an order of spins or orbitals brings, so the crystal may be unstable against one.", "The values with spin–orbit coupling rest on a further run, with no atom moved. All the others leave it out. In our tests on six compounds, our DFT code and VASP differed by 0.01 eV per atom on average in the coupling's effect on the formation energy.", "The hull is built from a list of measured and predicted phases of these elements, in the same method. Most of those were relaxed by a learned potential and then loosely by DFT, which in a few left the potential's cell as it was.", "In our tests the cohesive energies of 22 transition metals missed by 0.4 eV per atom on average, and a compound carries its elements' errors in proportion.", "A label such as Ga1 counts that element's sites, in the structure's order.", "The formation energy is relative to hcp Os and α-Ga.", "Our list of phases has no other structure of this formula, so none was compared.", "In an intermetallic compound, boride, carbide or silicide of a transition metal, the gap in r²SCAN can be too wide as well as too narrow."], "structure": {"cell": {"a": 6.483, "c": 6.788}, "sites": [["Os", "4f", 0.161, 0.161, 0], ["Ga", "4c", 0, 0.5, 0], ["Ga", "8j", 0.3456, 0.3456, 0.266]], "relaxed_in": "r²SCAN", "before_relaxation": {"source": "a calculated one from the Materials Project", "space_group": "P4_2/mnm", "cell": {"a": 6.486, "c": 6.795}, "sites": [["Os", "4f", 0.1612, 0.1612, 0], ["Ga", "4c", 0, 0.5, 0], ["Ga", "8j", 0.3456, 0.3456, 0.2661]]}}, "values": {"formation_energy_eV_per_atom": -0.295, "energy_above_hull_meV_per_atom": 0, "cohesive_energy_eV_per_atom": 4.45, "band_gap_eV": 0.88, "gap_is_direct": false, "least_direct_gap_eV": 1.1, "density_g_per_cm3": 9.3, "volume_Å3_per_atom": 17.83, "magnetic_order": "none", "formation_energy_with_spin_orbit_eV_per_atom": -0.283, "band_gap_with_spin_orbit_eV": 0.88, "least_direct_gap_with_spin_orbit_eV": 1.08, "dimensions_of_bonding": 3, "is_polar": false, "nearest_neighbours_Å": {"Os–Ga": 2.43}, "neighbours": {"Os": "8 Ga (2 at 2.43, 2 at 2.47 and 4 at 2.59 Å) and 1 Os at 2.95 Å", "Ga1": "2 Os at 2.43 Å (180° apart) and 8 Ga (4 at 2.92 and 4 at 3.05 Å)", "Ga2": "3 Os (1 at 2.47 and 2 at 2.59 Å) and 6 Ga at 2.83 to 3.18 Å"}, "lowest_mixture_of_other_formulas": [{"formula": "OsGa2", "space_group": "Fddd", "share_of_atoms": 0.75, "formation_energy_eV_per_atom": -0.201, "structure_is_from": "the Materials Project"}, {"formula": "Ga", "share_of_atoms": 0.25}], "energy_above_that_mixture_meV_per_atom": -144}, "measured": ["The measured enthalpy of formation is −0.284 ± 0.017 eV per atom, by direct synthesis calorimetry, taken here to be of the form with space group P4_2/mnm (Meschel and Kleppa, Journal of Alloys and Compounds, 2000).", "A measured enthalpy of formation is usually for about 298 K, and from the elements in their standard states. It includes zero-point motion and the heat that the compound and its elements take up from 0 K, which a calculated formation energy leaves out.", "Measured: formation enthalpy -110 kJ/mol (298 K, direct synthesis calorimetry)."], "notes_on_the_results": {"notes": ["The relaxed crystal is itself among the listed phases, one from the Materials Project, and the Materials Project or the COD lists a sample in its space group.", "No moments survive from a start with parallel spins.", "The band gap is indirect, from a point near k = (0.43, 0.41, 0.5) to a point near k = (0, 0, 0.41). The least direct gap lies at M. Here k is in the reciprocal axes of the conventional cell."]}, "run_times": {"relaxation_and_ground_state": ["Our DFT code, r²SCAN single point, 3 runs (16 atoms): from 8 s (3×3×3 k-mesh) to 29 s (128 k-points) on 4 vCPUs (AMD EPYC), summing to 63 s.", "Our DFT code, r²SCAN relaxation (16 atoms, 36 k-points, 5 steps): 19 s on 4 vCPUs (AMD EPYC).", "Our DFT code, r²SCAN single point with band energies, 5 runs (16 atoms, 36 k-points): from 17 s (bands at 13 k-points) to 39 s (bands at 42 k-points) on 4 vCPUs (AMD EPYC), summing to 1.9 min.", "Our DFT code, r²SCAN single point with band energies (16 atoms, 36 k-points, bands at 49 k-points): 9 s on 16 vCPUs (AMD EPYC).", "Our DFT code, r²SCAN+SOC single point with band energies (16 atoms, 3×3×3 k-mesh, bands at 11 k-points): 13 s on 16 vCPUs (AMD EPYC).", "Together these used 19 vCPU-minutes."]}}